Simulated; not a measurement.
{"formula": "Sr5In", "space_group": "C2/m", "property": "Bader charges", "method": {"name": "r²SCAN, with Bader's analysis of the density", "program": "our DFT code", "known_error": "In our tests on over 100 crystals, our DFT code's and VASP's mean charges of an element differed by 0.01 e in the median, and by about 0.3 e at most, in perchlorates, where our DFT code's match a calculation with all the electrons."}, "notes": ["Sites are numbered by element in the order of the structure's list, and are given only where an element's atoms differ by 0.05 e or more.", "A Bader charge is not an oxidation state: in a salt it's usually smaller, and in an alloy it also counts how the atoms share the space.", "Our own script averages the atoms' charges, and gives any maximum of the density on a bond between two like atoms of a non-metal or metalloid to those atoms."], "caution": "Some of these results are doubtful; see the notes after them.", "structure": {"cell": {"a": 14.528, "b": 4.253, "c": 10.267, "beta": 113.23}, "sites": [["Sr", "2a", 0, 0, 0], ["Sr", "4i", 0.3341, 0, 0.2201], ["Sr", "4i", 0.3684, 0, 0.6295], ["In", "2c", 0, 0, 0.5]], "relaxed_in": "r²SCAN", "starting_structure": "a calculated one from the Alexandria database"}, "values": {"mean_charges_e": null}, "ground_state": {"method": "r²SCAN", "program": "our DFT code", "energy_above_hull_meV_per_atom": 44, "magnetic_order": "antiferromagnetic"}, "notes_on_the_results": {"notes": ["A run for this analysis departs from the ground state's: a moment differs by 0.21 μB. So one of the two isn't converged, or they are in different states. For that reason its figures, which follow, don't count as the crystal's values.", "Bader charges, in e, as each element's mean: Sr +0.54 and In −2.39.", "The density has maxima away from the nuclei, whose 0.33 electrons per formula unit belong to no atom.", "Where an element's atoms differ, their charges by site are: Sr1 +0.27, Sr2 +0.43 and Sr3 +0.80.", "The atoms' regions have mean volumes, in Å³, of: Sr 43.1 and In 68.0. They leave out 3% of the cell, where the density is under 0.001 electrons per bohr³ or belongs to no atom.", "The remaining notes are on the crystal's structure and ground state.", "Only some starts reach its moments, and DFT often gives such a metal moments that the real one lacks, so this one's may not be real."]}, "run_times": {"this_property": ["Our DFT code, r²SCAN single point with Bader charges, 2 runs (12 atoms, 192 k-points, spin-polarised): 3.3 to 10 min each on 16 vCPUs (AMD EPYC)."]}}